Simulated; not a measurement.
{"material": "amorphous As₃₇Se₆₃", "family": "infrared chalcogenide glasses", "design": {"base": "Se", "second": "As", "second_percent": 37, "third": null, "third_percent": 0, "fourth": null, "fourth_percent": 0}, "nominal_atomic_percent": {"As": 37.0, "Se": 63.0}, "method": "A learned potential (a NEP) cooled 6 melts of about 100 atoms (starting temperature 1200 K) at 0.7 K/ps, under 0.3 GPa, and another, PET-MAD, annealed them. r²SCAN+rVV10 then relaxed each glass's atoms and volume at 0 K. The melts were cooled under a load, which was chosen to bring six trial glasses near their measured densities. So fast a quench leaves more disorder than a real glass has, and the composition may really crystallise or unmix. VASP then calculated the cells in r²SCAN+rVV10 at one k-point, without spin. A cell counts as relaxed if no force is over 0.15 eV/Å. A learned potential proposes how the ions follow a strain or a field, and directions in which it slides are pinned. That can leave one cell's modulus a fifth too high. The moduli are Voigt's averages, an upper bound. Neighbours are counted within 0.4 Å of the sum of their covalent radii but not across four-membered rings, and their means are over the atoms. The mean bond length averages each kind of bond's median. The formation energy is from the elements' crystals and molecules, whose runs had their own cutoff and k-meshes, with no correction. The electrons' responses are plain r²SCAN's. The spectrum is of independent electrons on a finer mesh, with the empty bands raised by HSE06's shift. Tauc's line is fitted where α is 100,000 to 400,000 per cm. The index is at 1550 nm, from that spectrum alone. The index leaves out the defects' absorption, below the Tauc gap or under 0.25 eV in r²SCAN. A nearly gapless cell's index can be a fifth from the others'.", "check_against_measurements": {"summary": "Against measurements on chalcogenide films and glasses, this method's mean error, and its root-mean-square error in a change, were: density 3% low and 4% (32 cases, and 1 with no value); Young's modulus 14% low and 20% (32 cases); index 7% high and 11% (18 cases); dielectric constant κ 4% high and 24% (8 cases, and 2 with no value); Tauc gap 22% low and 29% (27 cases). Over amorphous materials of all sorts, they were 1% high and 2% for 50 bond lengths, and 1% high and 13% for 53 coordination numbers. Between like materials the Tauc gap did no better than predicting no change. There were too few cases to judge dielectric constant κ. No formation energy or thermal conductivity was compared.", "properties": {"density": {"bar": "met", "least_change_taken_as_resolved": "10%"}, "Young's modulus": {"bar": "missed, with an error in a change of 20%, against a bar of 13% and 44% for predicting no change", "least_change_taken_as_resolved": "22%"}, "refractive index": {"bar": "missed, with an error in a change of 11%, against a bar of 3.5% and 22% for predicting no change", "least_change_taken_as_resolved": "13%"}, "mean bond length": {"bar": "missed, with an error in a change of 2.7% among films, against a bar of 2% and 22% for predicting no change", "least_change_taken_as_resolved": "4%"}, "mean coordination number": {"bar": "missed, with an error in a change of 13% (15% among films), against a bar of 10% and 69% for predicting no change", "least_change_taken_as_resolved": "17%"}}, "failed": {"Tauc gap, between like materials": "an error in a change of 29%, against a bar of 9% and 24% for predicting no change"}}, "remarks": ["Tauc's line is fitted to the cells' mean r²SCAN spectrum of independent electrons, raised by that much, where α is 100,000 to 400,000 cm⁻¹."], "density_g_per_cm3": {"mean": 4.367, "standard_error": 0.017, "cells": 6}, "youngs_modulus_gpa": {"mean": 14.121, "standard_error": 0.485, "cells": 6}, "refractive_index": {"mean": 2.799, "standard_error": 0.025, "cells": 4}, "static_dielectric_constant": {"mean": 10.232, "standard_error": 0.307, "cells": 4}, "tauc_gap_ev": {"mean": 1.567, "standard_error": 0.062, "cells": 4}, "mean_coordination": {"mean": 2.37, "standard_error": 0.001, "cells": 6}, "mean_bond_length_angstrom": {"mean": 2.423, "standard_error": 0.002, "cells": 6}, "formation_energy_ev_per_atom": {"mean": -0.027, "standard_error": 0.003, "cells": 6}, "reuss_lower_bound_on_youngs_modulus_gpa": 11.968, "neighbours": {"As": {"As": {"number": 0.126, "median_distance_angstrom": 2.523}, "Se": {"number": 2.878, "median_distance_angstrom": 2.427}}, "Se": {"As": {"number": 1.69, "median_distance_angstrom": 2.427}, "Se": {"number": 0.307, "median_distance_angstrom": 2.36}}}, "spectrum": {"note": "Near and below the gap it includes the defect states that so fast a quench leaves.", "photon_energy_ev": [0.6, 1.1, 1.6, 2.1, 2.6, 3.1, 3.6, 4.1, 4.6], "epsilon_2": [0.001, 0.175, 0.388, 1.935, 5.063, 7.479, 8.894, 9.477, 9.583]}, "notes_on_the_results": {"remarks": ["HSE06's highest filled and lowest empty levels at Γ, which may be a defect's, lie 1.51, 0.92, 1.80, 1.87 eV apart in the cells. It puts the six levels on each side of the gap 0.52 eV further apart, on average, than r²SCAN does.", "The cells' own indices are 2.862, 2.783, 2.807, 2.742, and those cells' mean density is 4.359 g/cm³."]}, "run_times": ["melt and quench on a learned NEP in LAMMPS, and an anneal on PET-MAD-S 1.6, 6 runs (98 to 102 atoms): 1,052 to 1,297 s each on 4 vCPUs (AMD EPYC).", "r²SCAN+rVV10 relaxation in VASP, 6 runs (98 to 102 atoms): 506 to 2,327 s each on 16 vCPUs (AMD EPYC, Intel Xeon).", "r²SCAN response to a field in VASP, 4 runs (98 to 102 atoms): 880 to 3,497 s each on 16 vCPUs (AMD EPYC, Intel Xeon).", "r²SCAN+rVV10 force constants in VASP, 4 runs (98 to 102 atoms): 329 to 650 s each on 16 vCPUs (AMD EPYC, Intel Xeon).", "r²SCAN+rVV10 elastic constants in VASP, 6 runs (98 to 102 atoms): 625 to 1,636 s each on 16 vCPUs (AMD EPYC, Intel Xeon).", "HSE06 levels in VASP, 4 runs (98 to 102 atoms): 134 to 253 s each on 16 vCPUs (AMD EPYC, Intel Xeon).", "r²SCAN optical spectrum in VASP, 4 runs (98 to 102 atoms): 383 to 492 s each on 16 vCPUs (AMD EPYC, Intel Xeon)."]}